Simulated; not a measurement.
{"title": "As in place of N, by its depth in GaN(10-10)", "sort": "surface segregation", "process": "epitaxy on GaN from the vapour, or its doping, pretreatment or contamination", "equation": "As (deep) + N (shallow) → As (shallow) + N (deep)", "surface": "GaN(10-10): the unreconstructed m-plane. It is clean.", "series": [{"series": "surface segregation, as the dopant changes (its sublattice: anion sites; crystal: GaN; face: (10-10); cover: none)", "what_changes": "the dopant", "here": "As"}, {"series": "surface segregation, as the face changes (dopant: As; its sublattice: anion sites; crystal: GaN; cover: none)", "what_changes": "the face", "here": "(10-10)"}, {"series": "surface segregation, as the crystal changes (dopant: As; its sublattice: anion sites; face: (10-10); cover: none)", "what_changes": "the crystal", "here": "GaN"}], "method": {"slab": "The slab has 10 atomic layers, and was built at the bulk's r²SCAN+rVV10 lattice constants. Its lowest two layers are held, as is the underside's ending of H. The top's reconstruction and cover were chosen, and weren't tested against others. The dopant was relaxed from the lattice's sites. No other form, such as an interstitial, was searched for. For this record DFT relaxed all but the 48 held atoms of the slab's 176 (Ga₈₀AsN₇₉H₁₆), in a periodic cell of 12.71 by 10.35 Å at 90° (1.32 nm²) that is 25 Å high.", "dft": "Plane-wave PAW DFT in our DFT code, with a cutoff of 510 eV (around which the plane waves fade out), a 2×2 mesh of k-points shifted from Γ by 0.5 and 0.5 of a step, Gaussian smearing of 0.02 eV and a dipole correction. Structures were converged on r²SCAN+rVV10's own forces, to 0.03 eV/Å unless a doubt says otherwise, by our optimiser, in which a learned potential only chooses the next point. Each energy is then a single point with a search for lower electronic states, magnetic ones included. The values in HSE06-D3(BJ), rev-vdW-DF2, RPBE and ωB97M-V are such single points on r²SCAN+rVV10's structures, and not those methods' own minima or saddles. RPBE has no dispersion term, so can put a state that dispersion binds, as it does a large adsorbed molecule, far too high.", "search": "Each slab was relaxed by DFT from the built lattice, with no search for rebuilt forms, so a lower form may exist."}, "known_errors": ["This sort of step missed our check against measurements. Against 6 measured segregation enthalpies on Si(001) and Ge(001), r²SCAN+rVV10 was off by 0.29 eV on average (53% of their mean size), and too low in 4. On the same structures the error was 0.30 eV (53%) in HSE06-D3(BJ), 0.26 eV (47%) in rev-vdW-DF2, 0.28 eV (51%) in RPBE. Of 9 differences over 0.3 eV between those cases, r²SCAN+rVV10 had the right sign in 8, and was off by 0.39 eV (72%) on average. The references are all one laboratory's, from growth that may not have reached equilibrium, and no compound was checked.", "On our structures, mostly of non-metals, VASP's single points repeated 133 of r²SCAN+rVV10's barriers to 0.008 eV on average (1% of their mean size), and 159 reaction energies to 0.012 eV (1%). A finer k-mesh moved such values by under 0.01 eV on average (under 1%), and by 0.17 eV at most.", "Segregation energies can depend more on the k-mesh than that average, where the dopant gives a carrier. A dopant can also give its carrier to the surface's own states, and its energy then needn't have levelled off by the deep reference's layer.", "Energies are electronic ones, extrapolated to no smearing, with no zero-point, thermal or entropy terms and no spin–orbit coupling. They hold for this slab and coverage, and the slab's size wasn't varied for this case."], "values": [{"quantity": "segregation energy to the top atomic layer", "definition": "The neutral slab's energy with the As atom there, less that with it in the sixth atomic layer, so it's negative where the shallower site is favoured. There is one As atom to 132 Å² of the face, so neither state is the dilute bulk's.", "eV": {"r²SCAN+rVV10": -3.1, "HSE06-D3(BJ)": -2.96, "rev-vdW-DF2": -3.11, "RPBE": -3.22, "ωB97M-V": -3.15}, "agreement": "The slab's 4 methods with dispersion agree on the sign, and span 0.19 eV, or 6% of r²SCAN+rVV10's value. RPBE, without dispersion, has the same sign as r²SCAN+rVV10."}, {"quantity": "segregation energy to the second atomic layer", "definition": "As for the value before, at this site.", "eV": {"r²SCAN+rVV10": -0.91, "HSE06-D3(BJ)": -0.78, "rev-vdW-DF2": -0.84, "RPBE": -0.82, "ωB97M-V": -0.82}, "agreement": "The slab's 4 methods with dispersion agree on the sign, and span 0.13 eV, or 14% of r²SCAN+rVV10's value. RPBE, without dispersion, has the same sign as r²SCAN+rVV10."}, {"quantity": "segregation energy to the third atomic layer", "definition": "As for the value before, at this site.", "eV": {"r²SCAN+rVV10": -0.38, "HSE06-D3(BJ)": -0.38, "rev-vdW-DF2": -0.43, "RPBE": -0.53, "ωB97M-V": -0.38}, "agreement": "The slab's 4 methods with dispersion agree on the sign, and span 0.05 eV, or 13% of r²SCAN+rVV10's value. RPBE, without dispersion, has the same sign as r²SCAN+rVV10."}, {"quantity": "segregation energy to the fourth atomic layer", "definition": "As for the value before, at this site.", "eV": {"r²SCAN+rVV10": -0.09, "HSE06-D3(BJ)": -0.08, "rev-vdW-DF2": -0.1, "RPBE": -0.1, "ωB97M-V": -0.07}, "agreement": "The slab's 4 methods with dispersion agree on the sign, and span 0.03 eV. RPBE, without dispersion, has the same sign as r²SCAN+rVV10."}], "states": {"about": "All of these are r²SCAN+rVV10's, unless a key names another method. An atom's number is its place in the cell, and a bonded neighbour is any atom within about 1.3 times the sum of the covalent radii, which at a saddle can be a mere contact. A slab's gap and edges are those of the whole thin slab at its k-points, surface states and underside included, so they aren't the material's own. Those points omit Γ, so they can overstate even the slab's gap, and serve only to compare states. The dipole is the whole cell's, and is positive where its positive end is on top.", "each": [{"state": "As in the top atomic layer", "formula": "Ga₈₀AsN₇₉H₁₆", "forms_relaxed_by_dft": 1, "bonded_neighbours_Å": {"As6": "Ga2 2.31, Ga26 2.42, Ga27 2.43"}, "bader_charges_e": {"As6": -0.72}, "gap_eV": {"r²SCAN+rVV10": 2.15, "HSE06-D3(BJ)": 2.85}, "band_edges_from_the_vacuum_eV": {"r²SCAN+rVV10": {"highest_filled": -5.53, "lowest_empty": -3.38}, "HSE06-D3(BJ)": {"highest_filled": -5.82, "lowest_empty": -2.97}}, "dipole_e_Å": 0.05, "positions_Å": "Ga2 4.77 2.59 19.31; As6 4.77 4.66 20.35; Ga26 3.12 5.14 18.63; Ga27 6.41 5.15 18.63"}, {"state": "As in the second atomic layer", "formula": "Ga₈₀AsN₇₉H₁₆", "forms_relaxed_by_dft": 1, "bonded_neighbours_Å": {"As22": "Ga2 2.25, Ga1 2.25, Ga18 2.28, Ga34 2.48"}, "bader_charges_e": {"As22": -0.86}, "gap_eV": {"r²SCAN+rVV10": 2.51, "HSE06-D3(BJ)": 3.27}, "band_edges_from_the_vacuum_eV": {"r²SCAN+rVV10": {"highest_filled": -5.75, "lowest_empty": -3.24}, "HSE06-D3(BJ)": {"highest_filled": -6.09, "lowest_empty": -2.82}}, "dipole_e_Å": 0.16, "positions_Å": "Ga1 1.29 2.96 19.45; Ga2 5.07 2.96 19.45; Ga18 3.18 -0.43 18.66; As22 3.18 1.82 19.01; Ga34 3.18 2.61 16.65"}, {"state": "As in the third atomic layer", "formula": "Ga₈₀AsN₇₉H₁₆", "forms_relaxed_by_dft": 1, "bonded_neighbours_Å": {"As38": "Ga58 2.26, Ga57 2.26, Ga34 2.28, Ga26 2.36"}, "bader_charges_e": {"As38": -1.04}, "gap_eV": {"r²SCAN+rVV10": 2.08, "HSE06-D3(BJ)": 2.79}, "band_edges_from_the_vacuum_eV": {"r²SCAN+rVV10": {"highest_filled": -5.42, "lowest_empty": -3.34}, "HSE06-D3(BJ)": {"highest_filled": -5.7, "lowest_empty": -2.92}}, "dipole_e_Å": 0.08, "positions_Å": "Ga26 3.18 5.22 19.14; Ga34 3.18 2.29 16.65; As38 3.18 4.56 16.87; Ga57 1.39 5.22 15.66; Ga58 4.97 5.22 15.66"}, {"state": "As in the fourth atomic layer", "formula": "Ga₈₀AsN₇₉H₁₆", "forms_relaxed_by_dft": 1, "bonded_neighbours_Å": {"As54": "Ga34 2.25, Ga35 2.25, Ga50 2.26, Ga66 2.27"}, "bader_charges_e": {"As54": -1.0}, "gap_eV": {"r²SCAN+rVV10": 2.6, "HSE06-D3(BJ)": 3.33}, "band_edges_from_the_vacuum_eV": {"r²SCAN+rVV10": {"highest_filled": -5.84, "lowest_empty": -3.24}, "HSE06-D3(BJ)": {"highest_filled": -6.14, "lowest_empty": -2.81}}, "dipole_e_Å": 0.16, "positions_Å": "Ga34 2.93 2.70 16.81; Ga35 6.60 2.70 16.81; Ga50 4.77 -0.38 15.79; As54 4.77 1.89 15.79; Ga66 4.77 2.67 13.66"}, {"state": "As in the sixth atomic layer", "formula": "Ga₈₀AsN₇₉H₁₆", "forms_relaxed_by_dft": 1, "bonded_neighbours_Å": {"As86": "Ga65 2.25, Ga66 2.25, Ga98 2.25, Ga82 2.26"}, "bader_charges_e": {"As86": -1.02}, "gap_eV": {"r²SCAN+rVV10": 2.59, "HSE06-D3(BJ)": 3.32}, "band_edges_from_the_vacuum_eV": {"r²SCAN+rVV10": {"highest_filled": -5.85, "lowest_empty": -3.25}, "HSE06-D3(BJ)": {"highest_filled": -6.14, "lowest_empty": -2.82}}, "dipole_e_Å": 0.15, "positions_Å": "Ga65 1.34 2.67 14.08; Ga66 5.01 2.67 14.08; Ga82 3.18 -0.37 13.03; As86 3.18 1.89 13.04; Ga98 3.18 2.67 10.93"}]}, "run_times": ["r²SCAN+rVV10 relaxation in our DFT code, with the learned potential PET-MAD choosing the steps, 5 runs (176 atoms): 204 to 321 s each on 16 vCPUs (AMD EPYC, Intel Xeon).", "r²SCAN+rVV10 single point in our DFT code, with a search for lower electronic states, 5 runs (176 atoms): 298 to 477 s each on 16 vCPUs (AMD EPYC, AMD EPYC 9755, Intel Xeon).", "rev-vdW-DF2 single point in our DFT code, with a search for lower electronic states, 5 runs (176 atoms): 159 to 475 s each on 16 vCPUs (AMD EPYC, Intel Xeon, Intel Xeon 6975P-C).", "RPBE single point in our DFT code, with a search for lower electronic states, 5 runs (176 atoms): 136 to 488 s each on 16 vCPUs (AMD EPYC, Intel Xeon).", "HSE06-D3(BJ) single point in our DFT code, with a search for lower electronic states, 5 runs (176 atoms): 906 to 2,094 s each on 32 vCPUs (AMD EPYC, Intel Xeon).", "ωB97M-V single point in our DFT code, with a search for lower electronic states, 5 runs (176 atoms): 3,352 to 6,666 s each on 32 vCPUs (AMD EPYC, AMD EPYC 9755, Intel Xeon)."]}